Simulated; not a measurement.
{"material": "amorphous SiO₂/largely crystalline HfO₂ with an oxide layer of 50% Nb and 50% Tb", "family": "dipole layers between amorphous silica and largely crystalline hafnia", "design": {"dopant": "Nb", "codopant": "Tb", "share": 50}, "added_cations_1e14_per_cm2": {"Nb": 3.63, "Tb": 3.63}, "method": "Learned potentials made this structure. NEP89 quenched the two films, and PET-MAD relaxed them, and then, with every mass set to 25 u, melted the middle of the stack at 5000 K, held it at 3200 K for 4.5 ps, cooled it to 1400 K in 9 ps and then to 100 K, and relaxed it. r²SCAN in our DFT code at 500 eV (PAW, Γ point, dipole correction) then relaxed it for up to 12 steps, towards 0.12 eV/Å. Atoms tagged 0 stayed where the potentials put them, and those tagged 2 moved as one body. The undoped stacks' and crystalline oxides' values were calculated beforehand in our DFT code, with the same PAW files. A threshold shift is the vacuum step of a blank, which is the same stack with a layer of HfO₂, less this stack's. The learned potential is poor for open 4f shells, so it melted Y in place of Tb, and only the DFT relaxation tells the two apart. There Tb is trivalent, with its 4f electrons held in the core, so their levels are left out of the gap.", "check_against_measurements": "This method missed its check: for six elements, differences between mean shifts were 0.32 V off, where 0.25 was allowed and predicting no change gives 0.44. That supports a large change's direction, and not its size. The other quantities are unchecked. No measured shift was compared for Nb. No measured shift was compared for Tb.", "limits": "There is no silicon channel, gate metal or fixed charge, and the layer was put at the interface by hand. The potentials have no explicit long-range electrostatics. PET-MAD's energies favour large dipoles more than r²SCAN's do, so it probably exaggerates differences between layers. The slab's free faces can set its gap. The melt's height is fixed by an assumed volume for each oxide, which the added thickness mostly repeats.", "note": "This is one small glass. Its step scatters from glass to glass by 0.6 to 1.2 V, depending on the layer, so only the mean of many is a prediction. A state's shares are as our DFT code divides it among the atoms, and another division would give other shares.", "caution": "Some of these results are doubtful; see the notes after them.", "zero_of_the_shifts": "The blank only adds HfO₂ to HfO₂, which should shift nothing, yet its vacuum step lies 0.26 ± 0.05 V from that of the stack with no layer, for an unknown cause. So the zero of these shifts is unsure by about that much, and those from the blank were mostly more negative than the measured ones. This layer's mean shift is negative from the blank and positive from the stack with no layer, so the calculation doesn't show which way it moves a threshold.", "threshold_shift_of_all_cells_V": {"mean": -0.138, "standard_error": 0.072, "cells": 128, "mean_from_the_stack_with_no_layer": 0.127}, "r2SCAN": {"vacuum_step_hafnia_less_silica_eV": 0.278, "slab_gap_eV": 2.87, "highest_filled_state_shares": {"O": 0.95, "Si": 0.0, "Hf": 0.04, "Nb": 0.0, "Tb": 0.0}, "lowest_empty_state_shares": {"O": 0.55, "Si": 0.45, "Hf": 0.0, "Nb": 0.01, "Tb": 0.0}, "threshold_shift_V": -1.739, "largest_force_left_eV_per_angstrom": 0.08, "dopants": {"Nb": {"effective_coordination_number": 4.73, "oxygen_bond_angstrom": 1.929, "share_of_its_oxygens_on_Si": 0.35, "share_of_its_oxygens_on_Hf": 0.5}, "Tb": {"effective_coordination_number": 4.99, "oxygen_bond_angstrom": 2.251, "share_of_its_oxygens_on_Si": 0.24, "share_of_its_oxygens_on_Hf": 0.71}}, "Si_O_Si_bridges": 42, "oxygens_on_one_Si": 11, "O_O_bonds": 0}, "structure_from_the_learned_potentials": {"cell_angstrom": [10.5, 10.5, 30.0], "elements": "O Si O O O O O O O O O O O Si Si Si O O Si Si O O O O Si Si O Si Si O Si O Si O O O O Si O Si Si O O O Si O O O O O Si O O O O O O O Si O Si O Si O O Si Si Si Si O O O Hf O O Hf Hf O O O O O O O O O O O O Hf O O O Hf O Hf O O O O O O Hf O Hf O O Hf Hf Hf O O Hf O O O Hf Hf O O O O Hf O Hf Hf O Hf O Hf O Hf O O Hf Hf O O O Hf O O O Hf O Nb O O O Tb Tb O O O O O Tb Nb O O O Nb O Tb O O O Nb", "tags": "011001110001000011001101111100011001001110000010100101100001111000110011111211222221112122211112112122211122112122221122112121221122211222111212111111111111111111111111", "positions_angstrom": [[9.02, 7.674, 6.328], [8.972, 7.087, 12.053], [2.327, 7.192, 11.194], [6.569, 7.898, 8.938], [5.704, 0.952, 7.979], [0.627, 9.76, 18.406], [7.64, 6.237, 12.365], [2.425, 1.903, 9.888], [7.184, 9.766, 6.39], [5.627, 4.313, 5.762], [6.888, 3.154, 7.646], [8.472, 0.646, 12.645], [9.786, 10.264, 6.287], [10.114, 6.482, 6.666], [3.222, 9.884, 6.608], [6.782, 3.162, 6.018], [1.401, 8.903, 12.968], [0.009, 6.393, 14.714], [4.653, 4.762, 7.027], [9.652, 3.538, 6.302], [5.587, 6.121, 10.641], [1.279, 3.698, 11.739], [3.261, 10.345, 8.16], [5.721, 2.869, 9.98], [6.093, 5.767, 12.211], [2.49, 6.258, 9.967], [2.003, 9.792, 10.424], [2.374, 8.827, 11.706], [9.175, 4.836, 8.924], [6.327, 1.685, 5.528], [5.993, 0.391, 6.455], [7.242, 9.971, 10.592], [4.61, 9.72, 13.4], [0.166, 2.249, 6.161], [3.303, 5.57, 6.603], [10.219, 5.99, 11.94], [5.41, 5.811, 7.993], [2.508, 6.942, 7.02], [0.597, 5.504, 17.045], [5.448, 2.873, 11.566], [7.809, 8.754, 9.668], [2.224, 7.022, 8.612], [3.272, 8.268, 6.527], [9.987, 6.098, 8.258], [8.67, 9.215, 6.818], [1.891, 0.118, 5.986], [8.731, 7.792, 10.596], [4.352, 3.371, 7.864], [6.108, 1.499, 12.025], [10.084, 5.055, 5.855], [0.534, 0.724, 6.69], [9.741, 4.164, 10.258], [1.067, 7.062, 6.308], [6.983, 6.434, 17.441], [6.136, 4.127, 12.268], [8.748, 9.251, 8.44], [8.274, 3.358, 5.446], [9.363, 3.619, 7.885], [5.638, 2.512, 8.452], [3.818, 3.051, 11.775], [7.036, 0.169, 12.061], [5.216, 6.398, 13.361], [10.27, 4.375, 11.764], [4.597, 10.316, 5.888], [0.81, 0.624, 8.319], [6.348, 6.304, 9.193], [2.526, 3.236, 10.814], [10.395, 5.046, 15.634], [2.168, 0.381, 9.209], [7.698, 5.417, 9.188], [3.892, 0.64, 13.502], [2.708, 4.7, 9.931], [1.79, 3.713, 17.247], [8.863, 0.822, 18.585], [1.748, 0.325, 15.973], [2.026, 0.777, 24.121], [9.016, 9.995, 20.297], [10.07, 6.215, 19.749], [3.775, 7.175, 24.553], [3.775, 9.982, 24.494], [7.274, 9.984, 24.501], [7.277, 1.926, 24.552], [3.776, 4.733, 24.499], [8.466, 3.888, 18.61], [0.771, 1.342, 13.336], [7.198, 5.887, 20.322], [9.015, 4.78, 22.545], [0.203, 8.912, 20.949], [9.024, 7.501, 22.737], [9.024, 0.779, 24.124], [5.524, 10.028, 22.54], [3.439, 0.832, 20.532], [5.543, 1.224, 18.843], [5.459, 4.641, 20.392], [3.767, 8.855, 20.84], [2.026, 6.027, 24.126], [3.199, 9.68, 18.258], [0.798, 3.77, 15.198], [9.014, 10.028, 22.539], [0.291, 3.732, 20.918], [7.273, 4.735, 24.507], [5.524, 4.779, 22.544], [5.526, 0.778, 24.125], [1.838, 8.246, 15.7], [5.273, 10.41, 20.403], [4.219, 6.144, 20.037], [3.775, 1.923, 24.551], [0.276, 3.364, 23.025], [1.883, 9.862, 20.168], [9.005, 4.692, 20.374], [2.023, 4.775, 22.543], [3.4, 3.314, 16.035], [3.777, 8.613, 23.022], [2.026, 2.249, 22.734], [5.526, 7.5, 22.74], [2.023, 10.024, 22.538], [3.907, 7.761, 18.948], [7.376, 2.111, 19.084], [0.273, 9.983, 24.491], [0.276, 7.175, 24.551], [7.272, 0.668, 20.574], [0.811, 1.028, 20.346], [0.276, 8.612, 23.021], [6.221, 9.688, 13.054], [7.275, 3.369, 23.028], [10.318, 0.56, 17.117], [7.277, 7.177, 24.554], [3.776, 3.364, 23.025], [3.833, 3.5, 20.961], [7.241, 7.546, 19.225], [0.277, 1.924, 24.55], [9.024, 6.03, 24.128], [5.528, 2.251, 22.739], [7.237, 3.376, 20.849], [4.763, 2.324, 17.271], [5.526, 6.028, 24.129], [9.026, 2.252, 22.737], [0.274, 4.734, 24.496], [3.053, 2.294, 18.337], [2.191, 2.488, 20.142], [7.518, 8.674, 20.927], [2.025, 7.498, 22.736], [8.809, 8.584, 18.723], [7.275, 8.618, 23.025], [9.325, 8.177, 13.159], [3.213, 9.582, 16.38], [6.904, 2.519, 16.976], [4.054, 7.573, 16.973], [2.039, 4.4, 19.097], [2.578, 1.854, 14.583], [5.428, 6.847, 15.477], [8.809, 4.718, 15.846], [5.679, 3.957, 18.525], [5.901, 4.716, 15.754], [1.934, 7.598, 19.304], [9.909, 9.148, 15.857], [1.645, 5.81, 20.577], [7.252, 4.468, 16.951], [4.317, 0.658, 16.21], [3.92, 8.974, 12.1], [9.418, 3.576, 12.87], [9.59, 1.804, 13.678], [4.45, 8.879, 14.798], [0.166, 7.608, 18.02], [5.686, 8.809, 19.062], [0.512, 2.316, 17.592], [9.327, 1.411, 15.42], [0.307, 8.255, 14.523]]}, "structure_after_r2SCAN": {"cell_angstrom": [10.5, 10.5, 30.0], "elements": "O Si O O O O O O O O O O O Si Si Si O O Si Si O O O O Si Si O Si Si O Si O Si O O O O Si O Si Si O O O Si O O O O O Si O O O O O O O Si O Si O Si O O Si Si Si Si O O O Hf O O Hf Hf O O O O O O O O O O O O Hf O O O Hf O Hf O O O O O O Hf O Hf O O Hf Hf Hf O O Hf O O O Hf Hf O O O O Hf O Hf Hf O Hf O Hf O Hf O O Hf Hf O O O Hf O O O Hf O Nb O O O Tb Tb O O O O O Tb Nb O O O Nb O Tb O O O Nb", "tags": "011001110001000011001101111100011001001110000010100101100001111000110011111211222221112122211112112122211122112122221122112121221122211222111212111111111111111111111111", "positions_angstrom": [[9.02, 7.674, 6.328], [9.012, 7.044, 11.994], [2.338, 7.168, 11.173], [6.569, 7.898, 8.938], [5.704, 0.952, 7.979], [0.762, 9.549, 18.244], [7.705, 6.159, 12.306], [2.452, 1.9, 9.853], [7.184, 9.766, 6.39], [5.627, 4.313, 5.762], [6.888, 3.154, 7.646], [8.542, 0.684, 12.58], [9.786, 10.264, 6.287], [10.114, 6.482, 6.666], [3.222, 9.884, 6.608], [6.782, 3.162, 6.018], [1.52, 8.848, 12.969], [0.129, 6.172, 14.504], [4.653, 4.762, 7.027], [9.652, 3.538, 6.302], [5.607, 6.092, 10.628], [1.309, 3.702, 11.684], [3.261, 10.345, 8.16], [5.728, 2.846, 9.976], [6.147, 5.724, 12.172], [2.489, 6.232, 9.956], [2.032, 9.789, 10.422], [2.45, 8.791, 11.673], [9.175, 4.836, 8.924], [6.327, 1.685, 5.528], [5.993, 0.391, 6.455], [7.267, 10.01, 10.545], [4.703, 9.603, 13.273], [0.166, 2.249, 6.161], [3.303, 5.57, 6.603], [10.268, 5.982, 11.801], [5.41, 5.811, 7.993], [2.508, 6.942, 7.02], [0.679, 5.259, 16.825], [5.471, 2.838, 11.566], [7.804, 8.762, 9.664], [2.224, 7.022, 8.612], [3.272, 8.268, 6.527], [9.987, 6.098, 8.258], [8.67, 9.215, 6.818], [1.891, 0.118, 5.986], [8.72, 7.793, 10.575], [4.352, 3.371, 7.864], [6.152, 1.483, 12.022], [10.084, 5.055, 5.855], [0.534, 0.724, 6.69], [9.744, 4.117, 10.223], [1.067, 7.062, 6.308], [7.126, 6.205, 17.289], [6.165, 4.094, 12.245], [8.748, 9.251, 8.44], [8.274, 3.358, 5.446], [9.363, 3.619, 7.885], [5.638, 2.512, 8.452], [3.84, 3.01, 11.758], [7.11, 0.178, 12.034], [5.282, 6.383, 13.303], [10.297, 4.357, 11.718], [4.597, 10.316, 5.888], [0.81, 0.624, 8.319], [6.348, 6.304, 9.193], [2.559, 3.224, 10.792], [10.47, 4.818, 15.417], [2.168, 0.381, 9.209], [7.698, 5.417, 9.188], [3.964, 0.511, 13.298], [2.754, 4.683, 9.9], [1.874, 3.513, 17.091], [8.977, 0.61, 18.424], [1.768, 0.026, 15.757], [2.145, 0.526, 23.925], [9.142, 9.765, 20.119], [10.153, 5.973, 19.537], [3.894, 6.925, 24.356], [3.894, 9.732, 24.297], [7.393, 9.734, 24.305], [7.396, 1.675, 24.355], [3.895, 4.483, 24.302], [8.565, 3.64, 18.397], [0.843, 1.241, 13.133], [7.324, 5.632, 20.143], [9.135, 4.529, 22.349], [0.316, 8.651, 20.748], [9.143, 7.251, 22.541], [9.144, 0.529, 23.927], [5.643, 9.777, 22.343], [3.552, 0.607, 20.354], [5.64, 0.967, 18.619], [5.581, 4.402, 20.213], [3.893, 8.615, 20.644], [2.145, 5.777, 23.929], [3.342, 9.48, 18.094], [0.795, 3.485, 14.977], [9.134, 9.778, 22.343], [0.403, 3.489, 20.715], [7.392, 4.485, 24.31], [5.644, 4.529, 22.348], [5.646, 0.528, 23.928], [1.89, 7.965, 15.675], [5.381, 10.177, 20.207], [4.366, 5.903, 19.819], [3.894, 1.673, 24.355], [0.395, 3.114, 22.829], [1.998, 9.631, 20.013], [9.11, 4.438, 20.168], [2.142, 4.525, 22.346], [3.476, 3.157, 15.881], [3.896, 8.363, 22.826], [2.145, 1.998, 22.537], [5.645, 7.25, 22.543], [2.142, 9.774, 22.342], [4.034, 7.534, 18.79], [7.458, 1.867, 18.89], [0.392, 9.733, 24.294], [0.395, 6.925, 24.355], [7.363, 0.428, 20.371], [0.912, 0.788, 20.181], [0.395, 8.362, 22.825], [6.324, 9.634, 12.988], [7.395, 3.118, 22.832], [10.417, 0.333, 16.977], [7.396, 6.927, 24.357], [3.895, 3.114, 22.829], [3.949, 3.27, 20.762], [7.383, 7.314, 19.074], [0.396, 1.674, 24.354], [9.143, 5.779, 23.932], [5.647, 2.001, 22.543], [7.352, 3.118, 20.643], [4.827, 2.114, 17.105], [5.646, 5.778, 23.933], [9.145, 2.002, 22.541], [0.393, 4.483, 24.3], [3.146, 2.089, 18.171], [2.285, 2.265, 19.984], [7.651, 8.432, 20.748], [2.144, 7.248, 22.539], [8.922, 8.379, 18.543], [7.394, 8.368, 22.829], [9.385, 8.101, 13.121], [3.278, 9.347, 16.231], [6.976, 2.303, 16.744], [4.17, 7.399, 16.803], [2.134, 4.19, 18.919], [2.64, 1.632, 14.481], [5.646, 6.742, 15.406], [8.883, 4.509, 15.63], [5.792, 3.703, 18.342], [5.995, 4.574, 15.579], [2.062, 7.377, 19.107], [9.957, 8.848, 15.8], [1.723, 5.604, 20.411], [7.344, 4.225, 16.754], [4.28, 0.508, 15.999], [4.026, 8.857, 11.966], [9.453, 3.566, 12.82], [9.731, 1.783, 13.619], [4.512, 8.753, 14.659], [0.286, 7.395, 17.827], [5.825, 8.564, 18.88], [0.641, 2.075, 17.419], [9.444, 1.182, 15.299], [0.403, 8.062, 14.447]]}, "notes_on_the_results": {"known_limit": "Where our DFT code holds a lanthanide's 4f shell in the core, it uses pslibrary's PAW files with an added f projector. That projector was set by agreement with VASP, so a repeat in VASP isn't wholly independent. "}, "run_times": ["melt and quench of 2 cells with the learned potential PET-MAD, 64 runs (168 atoms): 2,110 to 5,756 s each on 4 vCPUs (AMD EPYC, Intel Xeon).", "r²SCAN relaxation in our DFT code, 128 runs (168 atoms): 141 to 1,227 s each on 16 vCPUs (AMD EPYC, Intel Xeon).", "HSE06 single point in our DFT code, 4 runs (168 atoms): 643 to 1,823 s each on 16 vCPUs (AMD EPYC, Intel Xeon)."]}